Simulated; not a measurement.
{"material": "amorphous Sc₀.₉Si₀.₁O₁.₅₅ on 3C-SiC", "family": "amorphous insulators on silicon, germanium and other cubic channels", "design": {"channel": "3C-SiC", "host": "Sc", "guest": "Si", "share": 0.1, "nitrogen": 0}, "what": "one periodic stack of amorphous Sc₀.₉Si₀.₁O₁.₅₅ and 3C-SiC(001), with two interfaces", "formula": "Sc30C60O71Si73", "method": "A stack is periodic, with two abrupt interfaces on 3C-SiC(001), and has no native oxide, interlayer, hydrogen or fixed charge. Both of the channel's faces end in Si. The insulator has just enough extra anions to take the electrons of the faces' cut bonds. The insulator was melted and quenched between the faces by the learned potential PET-MAD, with every mass set to 25 u, under restraints that keep the channel whole, its back bonds free of anions, the anions apart and the film unpolarised. Then r²SCAN relaxed it for up to about eight steps at one k-point, with the channel's inner planes held, and lined up the two sides by the potentials at their atoms. The insulator's edges are medians over 6 cells of the glass alone, which PET-MAD quenched and r²SCAN relaxed. They are from PBE0 with 1/ε∞ of exact exchange, in one snapshot of PET-MAD's zero-point and 300 K vibrations. The channel's edges are HSE06's at r²SCAN's lattice, with the valence edge raised as spin–orbit coupling raises r²SCAN's. The code is our DFT code, but for the channel's lattice and spin–orbit shift and the glass's ε∞, which are VASP's.", "check_against_measurements": {"summary": "This method failed its check, against internal photoemission from one group on 12 channels and photoemission from seven groups on silicon. Between channels, a change in the insulator's conduction edge over the channel's valence edge was 0.68 eV off (root mean square), where 0.5 was allowed and predicting no change gives 0.70. A change of insulator was 0.69 eV off for electrons, against 0.64, and 0.87 for holes, against 0.92. Without silica, both were about twice as far off as predicting no change. Against internal photoemission, the conduction edges of insulators other than silica lay 0.5 eV too low on silicon, on average, and 0.5 eV too high on germanium. Barriers for holes were 0.7 eV too high on average, and Al₂O₃'s and HfO₂'s on silicon 0.9 to 2.3 eV too high. Nine of the alloy channels weren't compared, SiGe among them. The channel's gap, which the barrier for electrons subtracts, is unchecked, as are the density, the permittivity and the bonds.", "properties": {}}, "caveats": ["The potential feels no long-range field, and it sets where the ions near the interface end up, and so the interface's dipole. Melting eight pairs again in r²SCAN moved their mean barriers by up to 0.7 eV, and the standard errors leave that out.", "A stack has a gap if r²SCAN gives it over 0.3 eV at its one k-point. The others are averaged in, and the mean is unsound if they are the majority.", "By our own rule, a cell is partly crystallised if its cations' strongest Bragg peak is over half a perfect crystal's. Glassy ones have 0.15 to 0.4 of it, and some lie between.", "The hybrid's gaps of these glasses can miss those of real films by about 2 eV either way. Silica's is 9.9 eV against a measured 8.9 (Afanas'ev and Stesmans, 2000)."], "this_stack": {"electron_barrier_ev": 2.949, "hole_barrier_ev": 0.996, "r2scan_gap_at_one_k_point_ev": 2.418}, "mean_of_all_stacks": {"electron_barrier_ev": 2.749, "hole_barrier_ev": 1.195, "percent_with_a_gap": 100.0}, "partly_crystallised": false, "strongest_bragg_peak_of_the_cations": 0.274, "mean_atom_of_the_channel_faces": {"bonds_to_insulator_anions": 2.0, "bonds_to_insulator_cations": 0.0, "bonds_along_the_face": 0.0, "share_with_under_four_bonds": 0.0}, "largest_force_left_ev_angstrom": 0.059, "quench_ps": 14.1, "structure_from_learned_potential": {"lattice_angstrom": [[8.708, 4.354, 0.0], [-4.354, 8.708, 0.0], [0.0, 0.0, 34.04]], "sites_fractional": [["Si", 0.0025, 0.9981, 0.376], ["Si", 0.2811, 0.0868, 0.3861], ["Si", 0.1786, 0.3864, 0.3856], ["Si", 0.5272, 0.5152, 0.3898], ["Si", 0.3746, 0.7908, 0.3882], ["Si", 0.7201, 0.9201, 0.3869], ["Si", 0.6219, 0.2158, 0.3863], ["Si", 0.9026, 0.2998, 0.3764], ["Si", 0.8138, 0.6067, 0.3791], ["Si", 0.0924, 0.6951, 0.3798], ["C", 0.249, 0.2438, 0.3538], ["C", 0.3477, 0.9455, 0.3542], ["C", 0.4498, 0.6507, 0.3557], ["C", 0.5515, 0.3573, 0.3553], ["C", 0.6486, 0.0565, 0.3539], ["C", 0.7489, 0.761, 0.3529], ["C", 0.8526, 0.4533, 0.3483], ["C", 0.9516, 0.1486, 0.3472], ["C", 0.0509, 0.8458, 0.348], ["C", 0.1502, 0.5418, 0.352], ["Si", 0.104, 0.1995, 0.3182], ["Si", 0.2026, 0.8987, 0.3187], ["Si", 0.3025, 0.5968, 0.3211], ["Si", 0.4007, 0.3008, 0.322], ["Si", 0.4989, 0.9998, 0.3215], ["Si", 0.5976, 0.7037, 0.3213], ["Si", 0.6982, 0.4021, 0.3192], ["Si", 0.7968, 0.1002, 0.3184], ["Si", 0.8976, 0.8012, 0.3183], ["Si", 0.003, 0.4996, 0.318], ["C", 0.15, 0.05, 0.2878], ["C", 0.45, 0.15, 0.2878], ["C", 0.35, 0.45, 0.2878], ["C", 0.65, 0.55, 0.2878], ["C", 0.55, 0.85, 0.2878], ["C", 0.85, 0.95, 0.2878], ["C", 0.75, 0.25, 0.2878], ["C", 0.05, 0.35, 0.2878], ["C", 0.95, 0.65, 0.2878], ["C", 0.25, 0.75, 0.2878], ["Si", 0.0, 0.0, 0.2558], ["Si", 0.3, 0.1, 0.2558], ["Si", 0.2, 0.4, 0.2558], ["Si", 0.5, 0.5, 0.2558], ["Si", 0.4, 0.8, 0.2558], ["Si", 0.7, 0.9, 0.2558], ["Si", 0.6, 0.2, 0.2558], ["Si", 0.9, 0.3, 0.2558], ["Si", 0.8, 0.6, 0.2558], ["Si", 0.1, 0.7, 0.2558], ["C", 0.25, 0.25, 0.2238], ["C", 0.35, 0.95, 0.2238], ["C", 0.45, 0.65, 0.2238], ["C", 0.55, 0.35, 0.2238], ["C", 0.65, 0.05, 0.2238], ["C", 0.75, 0.75, 0.2238], ["C", 0.85, 0.45, 0.2238], ["C", 0.95, 0.15, 0.2238], ["C", 0.05, 0.85, 0.2238], ["C", 0.15, 0.55, 0.2238], ["Si", 0.1, 0.2, 0.1919], ["Si", 0.2, 0.9, 0.1919], ["Si", 0.3, 0.6, 0.1919], ["Si", 0.4, 0.3, 0.1919], ["Si", 0.5, 1.0, 0.1919], ["Si", 0.6, 0.7, 0.1919], ["Si", 0.7, 0.4, 0.1919], ["Si", 0.8, 0.1, 0.1919], ["Si", 0.9, 0.8, 0.1919], ["Si", 1.0, 0.5, 0.1919], ["C", 0.15, 0.05, 0.1599], ["C", 0.45, 0.15, 0.1599], ["C", 0.35, 0.45, 0.1599], ["C", 0.65, 0.55, 0.1599], ["C", 0.55, 0.85, 0.1599], ["C", 0.85, 0.95, 0.1599], ["C", 0.75, 0.25, 0.1599], ["C", 0.05, 0.35, 0.1599], ["C", 0.95, 0.65, 0.1599], ["C", 0.25, 0.75, 0.1599], ["Si", 0.0, 0.0, 0.1279], ["Si", 0.3, 0.1, 0.1279], ["Si", 0.2, 0.4, 0.1279], ["Si", 0.5, 0.5, 0.1279], ["Si", 0.4, 0.8, 0.1279], ["Si", 0.7, 0.9, 0.1279], ["Si", 0.6, 0.2, 0.1279], ["Si", 0.9, 0.3, 0.1279], ["Si", 0.8, 0.6, 0.1279], ["Si", 0.1, 0.7, 0.1279], ["C", 0.25, 0.25, 0.0959], ["C", 0.35, 0.95, 0.0959], ["C", 0.45, 0.65, 0.0959], ["C", 0.55, 0.35, 0.0959], ["C", 0.65, 0.05, 0.0959], ["C", 0.75, 0.75, 0.0959], ["C", 0.85, 0.45, 0.0959], ["C", 0.95, 0.15, 0.0959], ["C", 0.05, 0.85, 0.0959], ["C", 0.15, 0.55, 0.0959], ["Si", 0.0992, 0.1955, 0.0639], ["Si", 0.1953, 0.8975, 0.0618], ["Si", 0.2984, 0.6003, 0.0643], ["Si", 0.4012, 0.2995, 0.0643], ["Si", 0.5035, 0.0025, 0.0623], ["Si", 0.6001, 0.7032, 0.0645], ["Si", 0.6974, 0.4013, 0.0656], ["Si", 0.7965, 0.0996, 0.0623], ["Si", 0.9034, 0.7999, 0.0624], ["Si", 0.0029, 0.4971, 0.0656], ["C", 0.1432, 0.0474, 0.0278], ["C", 0.4528, 0.1537, 0.0298], ["C", 0.3498, 0.4499, 0.0336], ["C", 0.6479, 0.5517, 0.0343], ["C", 0.5535, 0.8507, 0.0291], ["C", 0.8488, 0.9493, 0.0267], ["C", 0.7435, 0.2564, 0.0324], ["C", 0.0515, 0.3469, 0.0337], ["C", 0.9566, 0.6423, 0.0328], ["C", 0.2462, 0.7456, 0.0297], ["Si", 0.9856, 0.0267, 0.9922], ["Si", 0.302, 0.0966, 0.9997], ["Si", 0.2063, 0.3834, 0.0026], ["Si", 0.4936, 0.5164, 0.0029], ["Si", 0.3971, 0.8028, 0.9998], ["Si", 0.7069, 0.8708, 0.9947], ["Si", 0.5921, 0.235, 0.9968], ["Si", 0.8956, 0.313, 0.0044], ["Si", 0.8044, 0.5835, 0.0056], ["Si", 0.1064, 0.6648, 0.9968], ["Sc", 0.2727, 0.5691, 0.5946], ["O", 0.216, 0.2371, 0.6006], ["O", 0.5221, 0.3564, 0.6518], ["O", 0.1271, 0.0443, 0.4043], ["O", 0.369, 0.1227, 0.6632], ["Sc", 0.8797, 0.6324, 0.5972], ["O", 0.3157, 0.8338, 0.6402], ["O", 0.1612, 0.5173, 0.9775], ["O", 0.3724, 0.2617, 0.7308], ["O", 0.1032, 0.6973, 0.6927], ["Sc", 0.347, 0.8963, 0.5481], ["O", 0.224, 0.7264, 0.5574], ["O", 0.6583, 0.0323, 0.6506], ["O", 0.4776, 0.6054, 0.6015], ["Sc", 0.0151, 0.2967, 0.5892], ["O", 0.8448, 0.7591, 0.8753], ["O", 0.777, 0.245, 0.4019], ["O", 0.9341, 0.3076, 0.6423], ["O", 0.9059, 0.6952, 0.5393], ["O", 0.5475, 0.7056, 0.6776], ["O", 0.1828, 0.0057, 0.567], ["O", 0.2627, 0.3886, 0.4246], ["Sc", 0.8886, 0.7894, 0.9293], ["O", 0.0732, 0.8868, 0.4914], ["O", 0.0641, 0.0546, 0.6632], ["O", 0.9337, 0.1849, 0.976], ["Sc", 0.23, 0.0268, 0.6261], ["Sc", 0.1233, 0.6915, 0.5067], ["Sc", 0.5349, 0.1721, 0.6247], ["Sc", 0.8445, 0.9566, 0.4702], ["O", 0.667, 0.8235, 0.7892], ["Sc", 0.9546, 0.8055, 0.6697], ["O", 0.3506, 0.9497, 0.977], ["Sc", 0.6974, 0.7918, 0.5375], ["O", 0.345, 0.082, 0.4298], ["O", 0.6372, 0.1632, 0.9573], ["Sc", 0.4075, 0.0732, 0.7208], ["O", 0.6633, 0.9628, 0.4299], ["Sc", 0.604, 0.8263, 0.7361], ["O", 0.3455, 0.0519, 0.5068], ["Sc", 0.5373, 0.8366, 0.6283], ["O", 0.2681, 0.523, 0.6589], ["O", 0.8808, 0.9437, 0.4039], ["Sc", 0.7659, 0.1634, 0.5476], ["O", 0.7603, 0.0485, 0.8709], ["Sc", 0.7853, 0.0905, 0.9253], ["O", 0.1845, 0.2666, 0.5003], ["Sc", 0.8252, 0.579, 0.4924], ["Sc", 0.5111, 0.6817, 0.4725], ["O", 0.5026, 0.3476, 0.4975], ["O", 0.763, 0.7129, 0.978], ["O", 0.1043, 0.3098, 0.6941], ["O", 0.628, 0.5937, 0.5187], ["Sc", 0.6208, 0.5362, 0.6434], ["Sc", 0.3119, 0.7206, 0.6868], ["O", 0.918, 0.1094, 0.5836], ["Sc", 0.9903, 0.9278, 0.5636], ["O", 0.5389, 0.3833, 0.9777], ["O", 0.5178, 0.8533, 0.5093], ["Sc", 0.555, 0.4582, 0.5589], ["Sc", 0.1672, 0.0638, 0.4721], ["O", 0.3952, 0.8606, 0.7282], ["O", 0.2222, 0.745, 0.4058], ["O", 0.6953, 0.7809, 0.5954], ["O", 0.3385, 0.4293, 0.5529], ["O", 0.8506, 0.1559, 0.6997], ["O", 0.7246, 0.49, 0.5946], ["O", 0.4487, 0.6571, 0.9778], ["Si", 0.6288, 0.2868, 0.4715], ["O", 0.4499, 0.9953, 0.5921], ["O", 0.9685, 0.1251, 0.4677], ["O", 0.06, 0.5103, 0.6031], ["O", 0.9524, 0.6507, 0.4038], ["O", 0.6676, 0.136, 0.4902], ["O", 0.4694, 0.5212, 0.4341], ["O", 0.9688, 0.9757, 0.9463], ["O", 0.8653, 0.6141, 0.658], ["Si", 0.7352, 0.0378, 0.6938], ["O", 0.3157, 0.6348, 0.4875], ["Sc", 0.4995, 0.0077, 0.4658], ["O", 0.7941, 0.8835, 0.702], ["O", 0.8498, 0.4498, 0.9789], ["Sc", 0.3206, 0.4335, 0.4779], ["O", 0.9832, 0.8184, 0.6124], ["O", 0.5522, 0.2331, 0.4299], ["O", 0.0269, 0.3438, 0.405], ["Sc", 0.0509, 0.5018, 0.665], ["Sc", 0.9829, 0.3212, 0.484], ["O", 0.7634, 0.3843, 0.47], ["O", 0.458, 0.8186, 0.4281], ["O", 0.6116, 0.0433, 0.7262], ["Sc", 0.3113, 0.2203, 0.5479], ["O", 0.6843, 0.5593, 0.4047], ["O", 0.2522, 0.243, 0.9775], ["O", 0.5843, 0.2426, 0.5708], ["O", 0.7081, 0.9167, 0.9487], ["O", 0.9, 0.3215, 0.5373], ["Sc", 0.7507, 0.88, 0.8404], ["O", 0.7621, 0.7572, 0.4728], ["Sc", 0.325, 0.3281, 0.6802], ["Si", 0.9918, 0.2006, 0.6756], ["O", 0.0562, 0.7379, 0.9581], ["O", 0.8103, 0.9633, 0.5291], ["O", 0.0275, 0.5268, 0.4826]]}, "structure_after_r2scan": {"lattice_angstrom": [[8.708, 4.354, 0.0], [-4.354, 8.708, 0.0], [0.0, 0.0, 34.04]], "sites_fractional": [["Si", 0.0034, 0.9988, 0.3765], ["Si", 0.2825, 0.0882, 0.3867], ["Si", 0.1796, 0.3886, 0.3832], ["Si", 0.5283, 0.5146, 0.3908], ["Si", 0.3763, 0.7911, 0.3887], ["Si", 0.7205, 0.9204, 0.3887], ["Si", 0.624, 0.2175, 0.3876], ["Si", 0.9047, 0.3008, 0.3772], ["Si", 0.8151, 0.6066, 0.3793], ["Si", 0.0934, 0.6957, 0.3798], ["C", 0.249, 0.243, 0.3531], ["C", 0.3485, 0.9463, 0.3547], ["C", 0.4507, 0.6503, 0.3563], ["C", 0.552, 0.3569, 0.356], ["C", 0.6494, 0.0568, 0.355], ["C", 0.7499, 0.7615, 0.3534], ["C", 0.8538, 0.4532, 0.3484], ["C", 0.9517, 0.149, 0.3477], ["C", 0.0514, 0.8469, 0.3482], ["C", 0.1491, 0.5438, 0.3511], ["Si", 0.1035, 0.1988, 0.3183], ["Si", 0.2032, 0.8991, 0.3191], ["Si", 0.3032, 0.5976, 0.3212], ["Si", 0.4015, 0.3007, 0.3222], ["Si", 0.4997, 0.0001, 0.3221], ["Si", 0.5985, 0.7036, 0.3218], ["Si", 0.6986, 0.4021, 0.3198], ["Si", 0.7971, 0.1005, 0.319], ["Si", 0.898, 0.8019, 0.3188], ["Si", 0.0025, 0.4999, 0.3179], ["C", 0.15, 0.05, 0.2878], ["C", 0.45, 0.15, 0.2878], ["C", 0.35, 0.45, 0.2878], ["C", 0.65, 0.55, 0.2878], ["C", 0.55, 0.85, 0.2878], ["C", 0.85, 0.95, 0.2878], ["C", 0.75, 0.25, 0.2878], ["C", 0.05, 0.35, 0.2878], ["C", 0.95, 0.65, 0.2878], ["C", 0.25, 0.75, 0.2878], ["Si", 0.0, 0.0, 0.2558], ["Si", 0.3, 0.1, 0.2558], ["Si", 0.2, 0.4, 0.2558], ["Si", 0.5, 0.5, 0.2558], ["Si", 0.4, 0.8, 0.2558], ["Si", 0.7, 0.9, 0.2558], ["Si", 0.6, 0.2, 0.2558], ["Si", 0.9, 0.3, 0.2558], ["Si", 0.8, 0.6, 0.2558], ["Si", 0.1, 0.7, 0.2558], ["C", 0.25, 0.25, 0.2238], ["C", 0.35, 0.95, 0.2238], ["C", 0.45, 0.65, 0.2238], ["C", 0.55, 0.35, 0.2238], ["C", 0.65, 0.05, 0.2238], ["C", 0.75, 0.75, 0.2238], ["C", 0.85, 0.45, 0.2238], ["C", 0.95, 0.15, 0.2238], ["C", 0.05, 0.85, 0.2238], ["C", 0.15, 0.55, 0.2238], ["Si", 0.1, 0.2, 0.1919], ["Si", 0.2, 0.9, 0.1919], ["Si", 0.3, 0.6, 0.1919], ["Si", 0.4, 0.3, 0.1919], ["Si", 0.5, 1.0, 0.1919], ["Si", 0.6, 0.7, 0.1919], ["Si", 0.7, 0.4, 0.1919], ["Si", 0.8, 0.1, 0.1919], ["Si", 0.9, 0.8, 0.1919], ["Si", 1.0, 0.5, 0.1919], ["C", 0.15, 0.05, 0.1599], ["C", 0.45, 0.15, 0.1599], ["C", 0.35, 0.45, 0.1599], ["C", 0.65, 0.55, 0.1599], ["C", 0.55, 0.85, 0.1599], ["C", 0.85, 0.95, 0.1599], ["C", 0.75, 0.25, 0.1599], ["C", 0.05, 0.35, 0.1599], ["C", 0.95, 0.65, 0.1599], ["C", 0.25, 0.75, 0.1599], ["Si", 0.0, 0.0, 0.1279], ["Si", 0.3, 0.1, 0.1279], ["Si", 0.2, 0.4, 0.1279], ["Si", 0.5, 0.5, 0.1279], ["Si", 0.4, 0.8, 0.1279], ["Si", 0.7, 0.9, 0.1279], ["Si", 0.6, 0.2, 0.1279], ["Si", 0.9, 0.3, 0.1279], ["Si", 0.8, 0.6, 0.1279], ["Si", 0.1, 0.7, 0.1279], ["C", 0.25, 0.25, 0.0959], ["C", 0.35, 0.95, 0.0959], ["C", 0.45, 0.65, 0.0959], ["C", 0.55, 0.35, 0.0959], ["C", 0.65, 0.05, 0.0959], ["C", 0.75, 0.75, 0.0959], ["C", 0.85, 0.45, 0.0959], ["C", 0.95, 0.15, 0.0959], ["C", 0.05, 0.85, 0.0959], ["C", 0.15, 0.55, 0.0959], ["Si", 0.099, 0.1958, 0.0639], ["Si", 0.1954, 0.8976, 0.0619], ["Si", 0.298, 0.6003, 0.0641], ["Si", 0.4016, 0.2995, 0.0641], ["Si", 0.5034, 0.0024, 0.0623], ["Si", 0.6003, 0.7028, 0.0645], ["Si", 0.6973, 0.4009, 0.0655], ["Si", 0.7967, 0.0997, 0.0624], ["Si", 0.9032, 0.7997, 0.0625], ["Si", 0.0029, 0.4975, 0.0655], ["C", 0.1433, 0.0474, 0.0283], ["C", 0.4533, 0.1534, 0.03], ["C", 0.3496, 0.4499, 0.0339], ["C", 0.6478, 0.5514, 0.0346], ["C", 0.5532, 0.8506, 0.0297], ["C", 0.8489, 0.9493, 0.0274], ["C", 0.7436, 0.2559, 0.0327], ["C", 0.0513, 0.3473, 0.034], ["C", 0.9559, 0.6426, 0.0332], ["C", 0.2454, 0.7459, 0.03], ["Si", 0.9861, 0.0255, 0.993], ["Si", 0.3019, 0.0969, 0.0003], ["Si", 0.2058, 0.3844, 0.003], ["Si", 0.4937, 0.5157, 0.0032], ["Si", 0.3968, 0.8025, 0.0005], ["Si", 0.7067, 0.8715, 0.9957], ["Si", 0.5932, 0.234, 0.9968], ["Si", 0.8955, 0.3128, 0.0048], ["Si", 0.8043, 0.584, 0.0059], ["Si", 0.1047, 0.6656, 0.9971], ["Sc", 0.2749, 0.5743, 0.6], ["O", 0.225, 0.2163, 0.5967], ["O", 0.5291, 0.3466, 0.6564], ["O", 0.1281, 0.0458, 0.4047], ["O", 0.3716, 0.1162, 0.6662], ["Sc", 0.8838, 0.619, 0.5997], ["O", 0.3132, 0.8142, 0.644], ["O", 0.161, 0.5183, 0.9783], ["O", 0.3782, 0.2471, 0.7354], ["O", 0.1026, 0.6776, 0.6981], ["Sc", 0.3395, 0.8943, 0.5498], ["O", 0.2347, 0.7141, 0.558], ["O", 0.6637, 0.0318, 0.6535], ["O", 0.4867, 0.61, 0.6079], ["Sc", 0.0247, 0.2824, 0.5916], ["O", 0.8423, 0.734, 0.8768], ["O", 0.7789, 0.2501, 0.4032], ["O", 0.9467, 0.2991, 0.6459], ["O", 0.9088, 0.692, 0.5427], ["O", 0.5554, 0.6942, 0.682], ["O", 0.1625, 0.9706, 0.5726], ["O", 0.2747, 0.399, 0.4196], ["Sc", 0.8853, 0.7902, 0.9289], ["O", 0.0752, 0.878, 0.4857], ["O", 0.0741, 0.0489, 0.6645], ["O", 0.9345, 0.1838, 0.977], ["Sc", 0.2369, 0.0112, 0.6275], ["Sc", 0.1199, 0.6894, 0.5088], ["Sc", 0.5343, 0.1628, 0.6276], ["Sc", 0.8686, 0.941, 0.472], ["O", 0.6706, 0.8052, 0.7905], ["Sc", 0.9473, 0.778, 0.6759], ["O", 0.3502, 0.9496, 0.9782], ["Sc", 0.6963, 0.794, 0.5384], ["O", 0.3464, 0.0851, 0.4307], ["O", 0.6388, 0.1638, 0.9572], ["Sc", 0.4109, 0.0598, 0.7232], ["O", 0.6659, 0.9575, 0.4321], ["Sc", 0.6059, 0.814, 0.7371], ["O", 0.3389, 0.0511, 0.5094], ["Sc", 0.5333, 0.8108, 0.6292], ["O", 0.2725, 0.5114, 0.6637], ["O", 0.8823, 0.9452, 0.4047], ["Sc", 0.763, 0.1635, 0.5492], ["O", 0.7748, 0.0209, 0.8737], ["Sc", 0.7899, 0.0887, 0.926], ["O", 0.1916, 0.275, 0.4989], ["Sc", 0.8221, 0.5747, 0.4955], ["Sc", 0.5041, 0.6808, 0.4747], ["O", 0.4876, 0.3454, 0.4993], ["O", 0.7624, 0.7141, 0.9788], ["O", 0.1114, 0.2979, 0.6989], ["O", 0.625, 0.5953, 0.522], ["Sc", 0.6349, 0.5232, 0.6503], ["Sc", 0.3099, 0.7077, 0.6917], ["O", 0.9, 0.1081, 0.5895], ["Sc", 0.9665, 0.922, 0.5742], ["O", 0.5386, 0.3825, 0.9784], ["O", 0.5146, 0.8527, 0.5109], ["Sc", 0.556, 0.4665, 0.5644], ["Sc", 0.1708, 0.0652, 0.4724], ["O", 0.3969, 0.8491, 0.7313], ["O", 0.2239, 0.7432, 0.4055], ["O", 0.7031, 0.7822, 0.5961], ["O", 0.3466, 0.4364, 0.5609], ["O", 0.8601, 0.1432, 0.7033], ["O", 0.7259, 0.4819, 0.5988], ["O", 0.4484, 0.657, 0.9788], ["Si", 0.6189, 0.2854, 0.4745], ["O", 0.443, 0.9793, 0.5957], ["O", 0.9722, 0.1241, 0.4704], ["O", 0.0659, 0.4999, 0.6068], ["O", 0.9539, 0.6509, 0.4039], ["O", 0.6508, 0.1361, 0.4946], ["O", 0.4791, 0.5192, 0.4363], ["O", 0.9705, 0.9755, 0.9472], ["O", 0.859, 0.5925, 0.6625], ["Si", 0.7389, 0.0305, 0.6964], ["O", 0.3101, 0.6314, 0.4874], ["Sc", 0.5013, 0.0054, 0.4672], ["O", 0.7943, 0.8748, 0.7053], ["O", 0.8496, 0.4497, 0.9797], ["Sc", 0.3161, 0.4343, 0.4739], ["O", 0.9796, 0.7967, 0.6197], ["O", 0.5548, 0.2329, 0.4314], ["O", 0.0322, 0.3444, 0.4048], ["Sc", 0.056, 0.4846, 0.6687], ["Sc", 0.9862, 0.3187, 0.4872], ["O", 0.7556, 0.3798, 0.4758], ["O", 0.4567, 0.8175, 0.4293], ["O", 0.6142, 0.0341, 0.7287], ["Sc", 0.3394, 0.2362, 0.5468], ["O", 0.6869, 0.5581, 0.405], ["O", 0.2519, 0.2431, 0.9785], ["O", 0.5705, 0.2403, 0.5722], ["O", 0.707, 0.9182, 0.9501], ["O", 0.9088, 0.3133, 0.5409], ["Sc", 0.7559, 0.8565, 0.841], ["O", 0.7669, 0.7531, 0.476], ["Sc", 0.3337, 0.3189, 0.6853], ["Si", 0.0003, 0.1897, 0.679], ["O", 0.0521, 0.7377, 0.9585], ["O", 0.8156, 0.9639, 0.53], ["O", 0.0234, 0.525, 0.4847]]}, "definitions": "The barrier for holes is the channel's valence edge less the insulator's, and that for electrons is the insulator's conduction edge less the channel's. By our own rule, the glass's valence edge passes over one filled level for every 20 anions, which in oxides usually puts it 0.2 to 0.7 eV under the highest, and with nitrogen can put it further. Its conduction edge passes over up to as many empty levels that are spread over fewer than ten atoms.", "run_times": ["r²SCAN and HSE06 on the channel's crystal in our DFT code (8 atoms): 9 s on 16 vCPUs (AMD EPYC).", "melt, quench and vibrations of the glass with PET-MAD, 6 runs (107 atoms): 1,843 to 2,151 s each on 4 vCPUs (AMD EPYC).", "r²SCAN relaxation of the glass in our DFT code, 6 runs (107 atoms): 164 to 900 s each on 16 vCPUs (AMD EPYC, Intel Xeon).", "levels of the glass in our DFT code, once with HSE06 and twice with dielectric-dependent PBE0, 6 runs (107 atoms): 231 to 603 s each on 16 vCPUs (AMD EPYC, Intel Xeon).", "melt and quench of the insulator on the channel with PET-MAD, 10 runs (234 atoms): 559 to 1,504 s each on 16 vCPUs (AMD EPYC, Intel Xeon).", "r²SCAN relaxation of the stack in our DFT code, 10 runs (234 atoms): 95 to 248 s each on 16 vCPUs (AMD EPYC, Intel Xeon)."]}